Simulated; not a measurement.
{"material": "PdCoO₂ on c-BN(001)", "family": "contacts to nitride semiconductors", "design": {"semiconductor": "c-BN", "face": "(001)", "contact": "PdCoO2"}, "name": "PdCoO₂ on c-BN(001)", "semiconductor": "c-BN", "semiconductor_face": "(001)", "contact": "PdCoO2", "contact_structure": "delafossite", "contact_space_group": "R-3m", "spin": "none, so any magnetic order is left out", "terminating_element": null, "segregated_element": null, "method": "Periodic cells of alternating semiconductor and contact, each with two interfaces and its own orientation of the contact, which takes the strain. The learned potential PET-MAD chose each cell's endings and arrangement. Our DFT code then relaxed all but the semiconductor's middle in r²SCAN (PAW, 480 eV). A barrier joins r²SCAN's Fermi level to the bulk's HSE06 band edges through the electrostatic potential in that middle, with spin–orbit coupling in the valence edge. It and the interface energy are means of the cell's two interfaces. The interface energy is against the bulk semiconductor and the strained contact, whose strain energy is the learned potential's, at the chemical potentials given, which are in the middle of any range that is left free, and against the pure element for any added atoms. That with no reservoir has each cell at the potentials that favour it least, of those that the two crystals allow. A relaxation has settled once its forces are under 0.12 eV/Å and the next step promises under 0.03 eV, or once they are under 0.35 eV/Å and two steps have gained under 0.03 eV.", "check_against_measurements": {"summary": "This method failed its comparison with measurements on such contacts. Against published electron barriers of 13 contacts on GaN and AlN, it was 1.16 eV off (root mean square), though studies of n-type and p-type layers differ by more than that among themselves. Within one study, the difference between two contacts was 1.00 eV off, which is worse than the 0.42 eV of predicting none. AlGaN₂, BN, most compounds and interface energies are unchecked. That comparison came before the search was made to favour stoichiometric faces, and a rerun of most of its cases was still worse than predicting none. The calculated gaps of GaN and AlN are 3.15 and 5.61 eV, against a measured 3.43 (Liu et al., MRS Proceedings) and 6.02 (Physical Review B 82, 075208, 2010). So these values are this method's, and aren't known to be a real contact's.", "properties": {}}, "notes": ["every interface is clean and at 0 K; the search lets the outer 3 to 4 Å of each crystal mix, which for a reactive metal can take up most or all of the contact, as that may be only 11 Å thick", "the search is short and can miss the lowest arrangement, and the barriers have no image lowering or band bending", "the k-mesh is shifted to leave out the zone's centre, so states at a band's very edge aren't sampled; a negative barrier means that the Fermi level lies in the band, and its size is rough", "VASP supplied the band edges' small steps from the k-mesh to the true extrema, and the spin–orbit shift", "in choosing the cells, any more or less N than a stoichiometric face has was priced at whichever end of the semiconductor's range of chemical potentials favours it least"], "caution": "Some of these results are doubtful; see the notes after them.", "electron_barrier_eV": 4.8, "hole_barrier_eV": 0.98, "hse06_band_gap_eV": 5.78, "interface_energy_J_per_m2": -1.89, "interface_energy_with_no_reservoir_J_per_m2": 1.29, "values_are": "means over the cells", "cells_without_a_result": 0, "barrier_standard_error_eV": 0.27, "barrier_standard_error_is": "from the 0.27 eV by which such a contact's cells usually scatter", "chemical_potentials_against_the_elements_eV": {"B": -1.32, "N": -1.32, "Pd": -1.44, "Co": -1.44, "O": -0.72}, "cells": [{"contact_face": "(0001)", "contact_strains_percent": [4.4, 3.3], "area_angstrom2": 52.2, "formula": "B88Co14N81O43Pd21", "electron_barrier_eV": 4.8, "hole_barrier_eV": 0.98, "interface_energy_J_per_m2": -1.89, "rough_electron_barriers_at_the_semiconductors_upper_and_lower_faces_from_the_field_in_its_middle_eV": [4.71, 4.89], "k_mesh": [6, 4, 1], "largest_force_eV_per_angstrom": 0.269, "relaxation_settled": true, "thickest_mixed_layer_angstrom": 0.1, "contact_atoms": 78, "contact_atoms_over_3.6_angstrom_from_the_semiconductors": 49, "structure_from_the_learned_potential": {"lattice_angstrom": [[-5.11, 0.0, 0.0], [-2.555, -10.22, 0.0], [-2.151, 0.928, 35.252]], "species": ["Pd", "Pd", "Pd", "Pd", "Pd", "Pd", "Pd", "O", "O", "O", "O", "O", "O", "O", "O", "B", "B", "B", "B", "B", "B", "B", "B", "N", "N", "N", "N", "N", "N", "N", "N", "B", "B", "B", "B", "B", "B", "B", "B", "N", "N", "N", "N", "N", "N", "N", "N", "B", "B", "B", "B", "B", "B", "B", "B", "N", "N", "N", "N", "N", "N", "N", "N", "B", "B", "B", "B", "B", "B", "B", "B", "N", "N", "N", "N", "N", "N", "N", "N", "B", "B", "B", "B", "B", "B", "B", "B", "N", "N", "N", "N", "N", "N", "N", "N", "B", "B", "B", "B", "B", "B", "B", "B", "N", "N", "N", "N", "N", "N", "N", "N", "B", "B", "B", "B", "B", "B", "B", "B", "N", "N", "N", "N", "N", "N", "N", "N", "B", "B", "B", "B", "B", "B", "B", "B", "N", "N", "N", "N", "N", "N", "N", "N", "B", "B", "B", "B", "B", "B", "B", "B", "N", "N", "N", "N", "N", "N", "N", "N", "B", "B", "B", "B", "B", "B", "B", "B", "N", "N", "N", "N", "N", "N", "N", "N", "B", "B", "B", "B", "B", "B", "B", "B", "O", "O", "O", "O", "O", "O", "O", "N", "Pd", "Pd", "Pd", "Pd", "Pd", "Pd", "Pd", "O", "O", "O", "O", "O", "O", "O", "Co", "Co", "Co", "Co", "Co", "Co", "Co", "O", "O", "O", "O", "O", "O", "O", "Pd", "Pd", "Pd", "Pd", "Pd", "Pd", "Pd", "O", "O", "O", "O", "O", "O", "O", "Co", "Co", "Co", "Co", "Co", "Co", "Co", "O", "O", "O", "O", "O", "O", "O"], "cartesian_positions_angstrom": [[-2.549, -8.934, -11.842], [-2.56, -6.121, -11.855], [-5.114, -1.535, -11.845], [-5.116, -4.331, -11.853], [-2.561, -3.328, -11.852], [-5.116, -7.127, -11.793], [-2.562, -0.524, -11.783], [-5.115, -6.406, -9.815], [-2.56, -1.251, -9.804], [-5.115, -3.844, -9.825], [-5.115, -8.948, -9.796], [-2.561, -3.824, -9.823], [-2.56, -8.937, -9.801], [-2.565, -6.398, -9.811], [-5.116, -1.268, -9.806], [-6.369, -8.947, -9.038], [-3.861, -8.943, -9.037], [-3.838, -3.833, -9.039], [-1.282, -3.838, -9.039], [-6.393, -6.401, -9.032], [-1.283, -1.268, -9.023], [-3.842, -6.399, -9.026], [-3.839, -1.266, -9.024], [-1.283, -2.558, -8.115], [-3.843, -5.111, -8.115], [-6.393, -10.221, -8.096], [-3.837, -2.554, -8.114], [-1.284, -5.117, -8.112], [-1.281, -0.0, -8.101], [-6.394, -7.667, -8.101], [-3.829, -7.665, -8.101], [-2.561, -10.213, -7.216], [-5.116, -5.106, -7.215], [-2.56, -2.564, -7.219], [-5.113, -2.546, -7.219], [-5.112, -10.225, -7.213], [-2.557, -7.671, -7.213], [-5.11, -7.672, -7.218], [-2.564, -5.117, -7.22], [-2.56, -1.287, -6.314], [-5.112, -3.826, -6.316], [-5.115, -1.272, -6.312], [-2.565, -6.389, -6.312], [-5.118, -6.39, -6.318], [-2.556, -3.84, -6.314], [-2.556, -8.944, -6.307], [-5.113, -8.947, -6.309], [-1.282, -1.278, -5.416], [-3.837, -1.278, -5.415], [-3.834, -8.942, -5.416], [-3.834, -3.827, -5.416], [-6.394, -6.388, -5.417], [-1.278, -3.83, -5.414], [-3.841, -6.384, -5.415], [-6.389, -8.943, -5.413], [-1.28, -2.553, -4.512], [-1.278, -5.109, -4.516], [-3.835, -2.553, -4.51], [-3.839, -10.22, -4.515], [-3.838, -5.104, -4.514], [-3.843, -7.664, -4.516], [-6.382, -7.664, -4.512], [-3.832, -0.001, -4.51], [-5.11, -10.22, -3.61], [-5.111, -7.665, -3.607], [-5.113, -5.109, -3.612], [-2.559, -10.22, -3.616], [-2.558, -7.664, -3.621], [-2.556, -5.11, -3.617], [-2.557, -2.555, -3.612], [-5.112, -2.555, -3.612], [-5.11, -8.942, -2.71], [-5.11, -6.387, -2.71], [-5.11, -3.832, -2.71], [-2.555, -8.942, -2.71], [-2.555, -6.387, -2.71], [-2.555, -3.832, -2.71], [-2.555, -1.278, -2.71], [-5.11, -1.278, -2.71], [-1.278, -1.278, -1.807], [-3.832, -8.942, -1.807], [-3.832, -6.387, -1.807], [-3.832, -1.278, -1.807], [-6.387, -8.942, -1.807], [-6.387, -6.387, -1.807], [-1.278, -3.832, -1.807], [-3.832, -3.832, -1.807], [-1.278, 0.0, -0.903], [-3.832, -7.665, -0.903], [-3.832, -5.11, -0.903], [-3.832, 0.0, -0.903], [-6.387, -7.665, -0.903], [-6.387, -5.11, -0.903], [-1.278, -2.555, -0.903], [-3.832, -2.555, -0.903], [-5.11, -2.555, 0.0], [0.0, 0.0, 0.0], [-2.555, -7.665, 0.0], [-2.555, -2.555, 0.0], [-2.555, 0.0, 0.0], [-5.11, -7.665, 0.0], [-5.11, -5.11, 0.0], [-2.555, -5.11, 0.0], [-5.11, -1.278, 0.903], [-2.555, -8.942, 0.903], [-2.555, -6.387, 0.903], [-2.555, -1.278, 0.903], [-5.11, -8.942, 0.903], [-5.11, -6.387, 0.903], [-5.11, -3.832, 0.903], [-2.555, -3.832, 0.903], [-3.832, -3.832, 1.807], [-3.832, -1.278, 1.807], [-6.387, -8.942, 1.807], [-1.278, -3.832, 1.807], [-1.278, -1.278, 1.807], [-3.832, -8.942, 1.807], [-3.832, -6.387, 1.807], [-6.387, -6.387, 1.807], [-3.832, -2.555, 2.71], [-3.832, 0.0, 2.71], [-6.387, -7.665, 2.71], [-1.278, -2.555, 2.71], [-1.278, 0.0, 2.71], [-3.832, -7.665, 2.71], [-3.832, -5.11, 2.71], [-6.387, -5.11, 2.71], [-2.555, -5.107, 3.607], [-2.554, -2.558, 3.612], [-2.554, 0.001, 3.617], [-5.108, -5.107, 3.612], [-5.109, -2.553, 3.616], [0.001, 0.005, 3.613], [-2.554, -7.66, 3.611], [-5.109, -7.666, 3.61], [-5.106, -6.388, 4.505], [-2.551, -6.382, 4.505], [-5.105, -8.94, 4.512], [-5.112, -3.83, 4.514], [-2.556, -3.834, 4.508], [-5.117, -1.272, 4.513], [-2.553, -8.939, 4.509], [-2.56, -1.282, 4.513], [-6.384, -6.384, 5.407], [-3.827, -6.386, 5.41], [-6.384, -8.938, 5.41], [-1.281, -3.83, 5.414], [-3.827, -8.942, 5.418], [-3.829, -3.83, 5.415], [-1.282, -1.276, 5.422], [-3.837, -1.271, 5.421], [-1.275, -5.108, 6.301], [-3.828, -5.108, 6.307], [-6.386, -7.664, 6.3], [-3.828, -7.664, 6.31], [-3.837, -10.219, 6.32], [-3.834, 0.009, 6.314], [-1.28, -2.554, 6.317], [-3.836, -2.552, 6.32], [-5.108, -5.117, 7.204], [-2.547, -5.113, 7.205], [-2.546, -7.663, 7.207], [-5.111, -7.657, 7.206], [-2.553, -10.214, 7.217], [-5.116, -10.212, 7.221], [-2.557, -2.553, 7.224], [-5.112, -2.557, 7.224], [-2.541, -6.391, 8.086], [-5.119, -6.389, 8.091], [-2.55, -3.835, 8.101], [-5.118, -3.838, 8.098], [-2.559, -8.936, 8.108], [-5.109, -8.931, 8.108], [-2.557, -1.271, 8.121], [-5.115, -1.272, 8.115], [-3.829, -6.368, 9.006], [-6.384, -6.385, 9.022], [-1.276, -3.85, 9.014], [-3.834, -8.915, 9.035], [-6.387, -8.938, 9.031], [-1.277, -1.248, 9.029], [-3.835, -3.9, 9.059], [-3.838, -1.289, 9.074], [-3.828, -5.16, 9.768], [-6.384, -7.668, 9.812], [-1.274, -5.106, 9.79], [-3.833, -7.634, 9.804], [-1.272, -2.534, 9.802], [-3.835, -10.185, 9.816], [-6.383, -10.217, 9.816], [-3.834, -2.613, 9.881], [-3.837, -3.054, 11.734], [-3.832, -7.046, 11.818], [-6.389, -7.85, 11.864], [-1.282, -2.324, 11.85], [-1.303, -5.094, 11.846], [-3.836, -9.791, 11.868], [-3.837, -0.357, 11.864], [-3.846, -9.489, 13.828], [-6.397, -7.994, 13.832], [-3.841, -6.575, 13.774], [-1.292, -2.168, 13.816], [-3.852, -0.668, 13.822], [-1.296, -5.084, 13.81], [-3.844, -3.578, 13.748], [-4.696, -7.999, 14.726], [-2.153, -6.538, 14.723], [-4.697, -5.073, 14.672], [-2.154, -0.703, 14.735], [-7.262, -9.458, 14.746], [-2.159, -3.624, 14.708], [-4.702, -2.162, 14.716], [-5.541, -6.523, 15.616], [-3.019, -5.076, 15.61], [-5.544, -3.632, 15.605], [-5.555, -9.451, 15.652], [-3.007, -7.992, 15.651], [-3.012, -2.169, 15.632], [-0.452, -0.706, 15.646], [-0.445, -0.699, 17.635], [-5.557, -9.455, 17.644], [-2.996, -7.998, 17.643], [-5.549, -3.63, 17.606], [-3.003, -2.164, 17.622], [-5.554, -6.539, 17.621], [-3.007, -5.084, 17.609], [-0.436, -0.698, 19.629], [-5.557, -9.45, 19.642], [-2.986, -8.006, 19.64], [-5.559, -3.631, 19.605], [-3.0, -2.152, 19.614], [-5.562, -6.554, 19.625], [-2.991, -5.087, 19.607], [-3.848, -9.46, 20.549], [-6.411, -8.003, 20.576], [-3.849, -6.543, 20.529], [-1.299, -2.163, 20.526], [-3.854, -0.699, 20.545], [-1.303, -5.088, 20.536], [-3.852, -3.624, 20.511], [-4.701, -7.992, 21.444], [-2.159, -6.525, 21.482], [-4.705, -5.08, 21.427], [-2.152, -0.702, 21.442], [-7.262, -9.479, 21.494], [-2.158, -3.611, 21.43], [-4.705, -2.181, 21.431]]}, "structure_relaxed_in_r2scan": {"lattice_angstrom": [[-5.11, 0.0, 0.0], [-2.555, -10.22, 0.0], [-2.151, 0.944, 35.203]], "species": ["Pd", "Pd", "Pd", "Pd", "Pd", "Pd", "Pd", "O", "O", "O", "O", "O", "O", "O", "O", "B", "B", "B", "B", "B", "B", "B", "B", "N", "N", "N", "N", "N", "N", "N", "N", "B", "B", "B", "B", "B", "B", "B", "B", "N", "N", "N", "N", "N", "N", "N", "N", "B", "B", "B", "B", "B", "B", "B", "B", "N", "N", "N", "N", "N", "N", "N", "N", "B", "B", "B", "B", "B", "B", "B", "B", "N", "N", "N", "N", "N", "N", "N", "N", "B", "B", "B", "B", "B", "B", "B", "B", "N", "N", "N", "N", "N", "N", "N", "N", "B", "B", "B", "B", "B", "B", "B", "B", "N", "N", "N", "N", "N", "N", "N", "N", "B", "B", "B", "B", "B", "B", "B", "B", "N", "N", "N", "N", "N", "N", "N", "N", "B", "B", "B", "B", "B", "B", "B", "B", "N", "N", "N", "N", "N", "N", "N", "N", "B", "B", "B", "B", "B", "B", "B", "B", "N", "N", "N", "N", "N", "N", "N", "N", "B", "B", "B", "B", "B", "B", "B", "B", "N", "N", "N", "N", "N", "N", "N", "N", "B", "B", "B", "B", "B", "B", "B", "B", "O", "O", "O", "O", "O", "O", "O", "N", "Pd", "Pd", "Pd", "Pd", "Pd", "Pd", "Pd", "O", "O", "O", "O", "O", "O", "O", "Co", "Co", "Co", "Co", "Co", "Co", "Co", "O", "O", "O", "O", "O", "O", "O", "Pd", "Pd", "Pd", "Pd", "Pd", "Pd", "Pd", "O", "O", "O", "O", "O", "O", "O", "Co", "Co", "Co", "Co", "Co", "Co", "Co", "O", "O", "O", "O", "O", "O", "O"], "cartesian_positions_angstrom": [[-2.549, -8.944, -11.803], [-2.561, -6.128, -11.823], [-5.11, -1.544, -11.812], [-5.112, -4.326, -11.82], [-2.562, -3.348, -11.82], [-5.118, -7.108, -11.751], [-2.557, -0.563, -11.743], [-5.116, -6.402, -9.826], [-2.561, -1.269, -9.818], [-5.111, -3.846, -9.829], [-5.112, -8.942, -9.821], [-2.558, -3.828, -9.828], [-2.558, -8.944, -9.806], [-2.561, -6.39, -9.818], [-5.114, -1.279, -9.81], [-6.363, -8.942, -9.039], [-3.863, -8.941, -9.04], [-3.835, -3.837, -9.032], [-1.279, -3.832, -9.035], [-6.393, -6.397, -9.026], [-1.282, -1.268, -9.021], [-3.838, -6.399, -9.026], [-3.838, -1.272, -9.019], [-1.284, -2.554, -8.124], [-3.839, -5.115, -8.125], [-6.39, -10.222, -8.118], [-3.839, -2.559, -8.124], [-1.283, -5.11, -8.126], [-1.276, 0.001, -8.117], [-6.392, -7.663, -8.116], [-3.834, -7.663, -8.117], [-2.556, -10.219, -7.225], [-5.115, -5.107, -7.222], [-2.562, -2.558, -7.221], [-5.116, -2.553, -7.221], [-5.111, -10.221, -7.223], [-2.559, -7.67, -7.226], [-5.112, -7.658, -7.221], [-2.561, -5.114, -7.222], [-2.557, -1.279, -6.318], [-5.114, -3.832, -6.319], [-5.114, -1.277, -6.319], [-2.559, -6.391, -6.32], [-5.113, -6.382, -6.313], [-2.559, -3.835, -6.318], [-2.558, -8.944, -6.32], [-5.111, -8.94, -6.32], [-1.279, -1.282, -5.418], [-3.837, -1.283, -5.42], [-3.834, -8.946, -5.42], [-3.837, -3.834, -5.416], [-6.394, -6.383, -5.416], [-1.281, -3.831, -5.417], [-3.833, -6.387, -5.417], [-6.39, -8.945, -5.422], [-1.28, -2.556, -4.508], [-1.278, -5.106, -4.51], [-3.835, -2.557, -4.51], [-3.832, -10.224, -4.513], [-3.834, -5.11, -4.51], [-3.834, -7.668, -4.516], [-6.39, -7.666, -4.517], [-3.833, -0.003, -4.515], [-5.11, -10.22, -3.616], [-5.112, -7.665, -3.617], [-5.111, -5.109, -3.614], [-2.554, -10.221, -3.615], [-2.556, -7.665, -3.616], [-2.556, -5.11, -3.614], [-2.558, -2.556, -3.614], [-5.112, -2.556, -3.613], [-5.11, -8.942, -2.71], [-5.11, -6.387, -2.71], [-5.11, -3.832, -2.71], [-2.555, -8.942, -2.71], [-2.555, -6.387, -2.71], [-2.555, -3.832, -2.71], [-2.555, -1.278, -2.71], [-5.11, -1.278, -2.71], [-1.278, -1.278, -1.807], [-3.832, -8.942, -1.807], [-3.832, -6.387, -1.807], [-3.832, -1.278, -1.807], [-6.387, -8.942, -1.807], [-6.387, -6.387, -1.807], [-1.278, -3.832, -1.807], [-3.832, -3.832, -1.807], [-1.278, 0.0, -0.903], [-3.832, -7.665, -0.903], [-3.832, -5.11, -0.903], [-3.832, 0.0, -0.903], [-6.387, -7.665, -0.903], [-6.387, -5.11, -0.903], [-1.278, -2.555, -0.903], [-3.832, -2.555, -0.903], [-5.11, -2.555, 0.0], [0.0, 0.0, 0.0], [-2.555, -7.665, 0.0], [-2.555, -2.555, 0.0], [-2.555, 0.0, 0.0], [-5.11, -7.665, 0.0], [-5.11, -5.11, 0.0], [-2.555, -5.11, 0.0], [-5.11, -1.278, 0.903], [-2.555, -8.942, 0.903], [-2.555, -6.387, 0.903], [-2.555, -1.278, 0.903], [-5.11, -8.942, 0.903], [-5.11, -6.387, 0.903], [-5.11, -3.832, 0.903], [-2.555, -3.832, 0.903], [-3.832, -3.832, 1.807], [-3.832, -1.278, 1.807], [-6.387, -8.942, 1.807], [-1.278, -3.832, 1.807], [-1.278, -1.278, 1.807], [-3.832, -8.942, 1.807], [-3.832, -6.387, 1.807], [-6.387, -6.387, 1.807], [-3.832, -2.555, 2.71], [-3.832, 0.0, 2.71], [-6.387, -7.665, 2.71], [-1.278, -2.555, 2.71], [-1.278, 0.0, 2.71], [-3.832, -7.665, 2.71], [-3.832, -5.11, 2.71], [-6.387, -5.11, 2.71], [-2.555, -5.107, 3.612], [-2.556, -2.549, 3.612], [-2.555, 0.001, 3.614], [-5.11, -5.107, 3.611], [-5.109, -2.55, 3.612], [-0.0, -0.003, 3.613], [-2.556, -7.666, 3.611], [-5.109, -7.664, 3.612], [-5.11, -6.385, 4.508], [-2.559, -6.387, 4.506], [-5.113, -8.942, 4.512], [-5.11, -3.826, 4.509], [-2.552, -3.825, 4.508], [-5.109, -1.277, 4.516], [-2.552, -8.946, 4.51], [-2.55, -1.275, 4.516], [-6.39, -6.389, 5.41], [-3.834, -6.386, 5.416], [-6.388, -8.938, 5.419], [-1.276, -3.828, 5.413], [-3.832, -8.941, 5.416], [-3.831, -3.829, 5.414], [-1.274, -1.273, 5.421], [-3.83, -1.272, 5.42], [-1.278, -5.105, 6.302], [-3.836, -5.105, 6.312], [-6.389, -7.666, 6.311], [-3.833, -7.665, 6.315], [-3.828, -10.22, 6.327], [-3.832, 0.006, 6.323], [-1.276, -2.548, 6.316], [-3.831, -2.55, 6.323], [-5.117, -5.113, 7.209], [-2.552, -5.113, 7.207], [-2.553, -7.662, 7.216], [-5.115, -7.662, 7.216], [-2.549, -10.21, 7.23], [-5.111, -10.211, 7.227], [-2.552, -2.556, 7.224], [-5.11, -2.558, 7.222], [-2.55, -6.387, 8.095], [-5.117, -6.387, 8.096], [-2.544, -3.833, 8.111], [-5.12, -3.833, 8.11], [-2.552, -8.933, 8.127], [-5.112, -8.935, 8.125], [-2.554, -1.275, 8.134], [-5.113, -1.278, 8.131], [-3.833, -6.362, 9.008], [-6.389, -6.393, 9.01], [-1.277, -3.861, 9.015], [-3.833, -8.914, 9.038], [-6.387, -8.938, 9.038], [-1.277, -1.246, 9.038], [-3.833, -3.918, 9.047], [-3.834, -1.28, 9.074], [-3.831, -5.155, 9.786], [-6.385, -7.672, 9.818], [-1.277, -5.117, 9.794], [-3.835, -7.625, 9.816], [-1.281, -2.538, 9.824], [-3.837, -10.181, 9.832], [-6.384, -10.223, 9.834], [-3.834, -2.621, 9.874], [-3.839, -3.087, 11.729], [-3.83, -7.042, 11.793], [-6.39, -7.857, 11.837], [-1.283, -2.342, 11.836], [-1.306, -5.106, 11.816], [-3.838, -9.797, 11.85], [-3.836, -0.367, 11.846], [-3.837, -9.499, 13.808], [-6.394, -8.004, 13.807], [-3.838, -6.585, 13.753], [-1.29, -2.18, 13.8], [-3.84, -0.678, 13.805], [-1.296, -5.093, 13.786], [-3.844, -3.592, 13.736], [-4.693, -8.007, 14.708], [-2.145, -6.55, 14.704], [-4.695, -5.083, 14.658], [-2.144, -0.709, 14.725], [-7.254, -9.468, 14.729], [-2.155, -3.633, 14.699], [-4.696, -2.176, 14.704], [-5.536, -6.532, 15.611], [-3.011, -5.092, 15.601], [-5.548, -3.644, 15.606], [-5.55, -9.464, 15.64], [-3.004, -8.002, 15.635], [-3.007, -2.174, 15.621], [-0.44, -0.714, 15.636], [-0.441, -0.702, 17.621], [-5.555, -9.46, 17.628], [-2.994, -8.002, 17.626], [-5.55, -3.633, 17.597], [-3.003, -2.166, 17.606], [-5.552, -6.543, 17.609], [-3.005, -5.087, 17.598], [-0.437, -0.692, 19.608], [-5.558, -9.451, 19.617], [-2.988, -8.002, 19.619], [-5.557, -3.626, 19.585], [-3.001, -2.154, 19.59], [-5.561, -6.55, 19.607], [-2.992, -5.086, 19.59], [-3.849, -9.456, 20.531], [-6.41, -8.001, 20.556], [-3.849, -6.542, 20.518], [-1.3, -2.161, 20.503], [-3.855, -0.696, 20.526], [-1.303, -5.085, 20.517], [-3.854, -3.62, 20.497], [-4.704, -7.994, 21.432], [-2.154, -6.523, 21.473], [-4.708, -5.079, 21.413], [-2.15, -0.702, 21.426], [-7.261, -9.477, 21.482], [-2.157, -3.607, 21.418], [-4.712, -2.178, 21.419]]}}], "notes_on_the_results": {"notes": ["in cell 1 one or more of the contact's atoms have at least four N neighbours, as in their nitride, which the mixed layer's thickness can miss; the barrier is that of this reacted interface", "a negative interface energy may mean that the two crystals gain by reacting, or may come from where a free chemical potential was put in its range. The barrier is that of the arrangements found, and another search could give a different one", "the search could add or remove atoms at the chemical potentials given, as if from a reservoir, and the interface energy includes what that gained; had the two crystals been their only source, with pure elements left over, the same cells would give 1.29 J/m², or less if those elements reacted in turn"]}, "run_times": ["structure search with the learned potential PET-MAD (247 atoms): 1,305 s on 16 vCPUs (AMD EPYC).", "r²SCAN relaxation in our DFT code (247 atoms): 693 s on 16 vCPUs (AMD EPYC).", "r²SCAN single point in our DFT code (247 atoms): 2,337 s on 16 vCPUs (AMD EPYC)."]}